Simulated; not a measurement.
{"series": "insertion in a surface bond, as the crystal changes (reaction: SiH₂(g) + H* → SiH₃*; face: (001)-2×1; cover of the other sites: H)", "what_changes": "the crystal", "about": "These values are gathered from the members' own records, and the series may have further members that aren't given here. A pair of members is compared in the methods that have both. The methods disagree on it if two put it in opposite orders, each by more than any stated margin, and it's otherwise too close to tell if one is within that margin. Signs are counted likewise. A percentage is null where the mean size is within the margin. Agreement between methods doesn't show that they're right.", "quantities": [{"quantity": "the largest rise on the whole way from the reactants to the products, any desorption included, in eV", "methods_and_checks": [{"for": ["3C-SiC, at a surface Si atom"], "about": "Plane-wave PAW DFT on slabs in the DFT code, with no zero-point terms. A learned potential proposed the structures, r²SCAN+rVV10 converged them, and any other method is a single point on those. This sort of step hasn't been checked against measurements. Where 17 of our saddles' energies from the gas were set against experiments, mostly for small molecules on silicon and metals, r²SCAN+rVV10 was off by 0.38 eV on average (70% of their mean size), and too low in 16. On the same structures the error was 0.30 eV (55%) in rev-vdW-DF2, 0.28 eV (51%) in RPBE. RPBE has no dispersion term, so can put a state that dispersion binds, as it does a large adsorbed molecule, far too high. The methods' agreement is therefore also counted without it."}, {"for": ["Ge, at a surface Ge atom", "Si, at a surface Si atom"], "about": "Plane-wave PAW DFT on slabs in the DFT code, with no zero-point terms. A learned potential proposed the structures, r²SCAN+rVV10 converged them, and any other method is a single point on those. This sort of step hasn't been checked against measurements. Where 17 of our saddles' energies from the gas were set against experiments, mostly for small molecules on silicon and metals, r²SCAN+rVV10 was off by 0.38 eV on average (70% of their mean size), and too low in 16. On the same structures the error was 0.30 eV (55%) in rev-vdW-DF2, 0.28 eV (51%) in RPBE. RPBE has no dispersion term, so can put a state that dispersion binds, as it does a large adsorbed molecule, far too high. The methods' agreement is therefore also counted without it. A value “on a cluster” is a hybrid's on the slab, corrected to the named method on a cluster that is cut from it, and so isn't independent of that hybrid's."}], "members": [{"member": "3C-SiC, at a surface Si atom", "note": "A path with no barrier was found. The rise from the adsorbed complex is unknown."}, {"member": "Ge, at a surface Ge atom", "note": "No saddle was found. Its own record lists a doubt.", "r²SCAN+rVV10": 0.0}, {"member": "Si, at a surface Si atom", "note": "No saddle was found. Its own record lists a doubt.", "r²SCAN+rVV10": 0.0}]}, {"quantity": "the reaction energy, in eV", "methods_and_checks": [{"for": ["3C-SiC, at a surface Si atom"], "about": "Plane-wave PAW DFT on slabs in the DFT code, with no zero-point terms. A learned potential proposed the structures, r²SCAN+rVV10 converged them, and any other method is a single point on those. This sort of step hasn't been checked against measurements. Where 17 of our saddles' energies from the gas were set against experiments, mostly for small molecules on silicon and metals, r²SCAN+rVV10 was off by 0.38 eV on average (70% of their mean size), and too low in 16. On the same structures the error was 0.30 eV (55%) in rev-vdW-DF2, 0.28 eV (51%) in RPBE. RPBE has no dispersion term, so can put a state that dispersion binds, as it does a large adsorbed molecule, far too high. The methods' agreement is therefore also counted without it."}, {"for": ["Ge, at a surface Ge atom", "Si, at a surface Si atom"], "about": "Plane-wave PAW DFT on slabs in the DFT code, with no zero-point terms. A learned potential proposed the structures, r²SCAN+rVV10 converged them, and any other method is a single point on those. This sort of step hasn't been checked against measurements. Where 17 of our saddles' energies from the gas were set against experiments, mostly for small molecules on silicon and metals, r²SCAN+rVV10 was off by 0.38 eV on average (70% of their mean size), and too low in 16. On the same structures the error was 0.30 eV (55%) in rev-vdW-DF2, 0.28 eV (51%) in RPBE. RPBE has no dispersion term, so can put a state that dispersion binds, as it does a large adsorbed molecule, far too high. The methods' agreement is therefore also counted without it. A value “on a cluster” is a hybrid's on the slab, corrected to the named method on a cluster that is cut from it, and so isn't independent of that hybrid's."}], "members": [{"member": "3C-SiC, at a surface Si atom", "note": "Its own record lists a doubt.", "r²SCAN+rVV10": -2.71, "HSE06-D3(BJ)": -2.8, "rev-vdW-DF2": -2.48, "RPBE": -2.11, "ωB97M-V": -2.43}, {"member": "Ge, at a surface Ge atom", "note": "Its own record lists a doubt.", "r²SCAN+rVV10": -3.11, "CCSD(T) on a cluster": -2.88, "HSE06-D3(BJ)": -3.16, "rev-vdW-DF2": -2.87, "RPBE": -2.6, "ωB97M-V": -2.82}, {"member": "Si, at a surface Si atom", "note": "Its own record lists a doubt.", "r²SCAN+rVV10": -2.98, "CCSD(T) on a cluster": -2.74, "HSE06-D3(BJ)": -3.04, "rev-vdW-DF2": -2.75, "RPBE": -2.47, "ωB97M-V": -2.68}], "agreement": {"margin": 0.03, "all methods but RPBE and CCSD(T) on a cluster": {"on_each_member's_sign": {"agree": 3, "disagree": 0}, "on_each_pair's_order": {"agree": 3, "disagree": 0}}, "all methods": {"on_each_member's_sign": {"agree": 3, "disagree": 0}, "on_each_pair's_order": {"agree": 3, "disagree": 0}}, "HSE06-D3(BJ) against r²SCAN+rVV10": {"on_each_member's_sign": {"agree": 3, "disagree": 0}, "on_each_pair's_order": {"agree": 3, "disagree": 0}, "mean_difference": -0.0667, "mean_absolute_difference_as_percent_of_the_mean_size": 2.3, "mean_absolute_difference_in_changes_between_members_as_percent_of_their_mean_size": 10.0}, "rev-vdW-DF2 against r²SCAN+rVV10": {"on_each_member's_sign": {"agree": 3, "disagree": 0}, "on_each_pair's_order": {"agree": 3, "disagree": 0}, "mean_difference": 0.233, "mean_absolute_difference_as_percent_of_the_mean_size": 8.0, "mean_absolute_difference_in_changes_between_members_as_percent_of_their_mean_size": 2.5}, "ωB97M-V against r²SCAN+rVV10": {"on_each_member's_sign": {"agree": 3, "disagree": 0}, "on_each_pair's_order": {"agree": 3, "disagree": 0}, "mean_difference": 0.29, "mean_absolute_difference_as_percent_of_the_mean_size": 9.9, "mean_absolute_difference_in_changes_between_members_as_percent_of_their_mean_size": 5.0}, "RPBE against r²SCAN+rVV10": {"on_each_member's_sign": {"agree": 3, "disagree": 0}, "on_each_pair's_order": {"agree": 3, "disagree": 0}, "mean_difference": 0.54, "mean_absolute_difference_as_percent_of_the_mean_size": 18.4, "mean_absolute_difference_in_changes_between_members_as_percent_of_their_mean_size": 22.5}, "CCSD(T) on a cluster against r²SCAN+rVV10": {"on_each_member's_sign": {"agree": 2, "disagree": 0}, "on_each_pair's_order": {"agree": 1, "disagree": 0}, "mean_difference": 0.235, "mean_absolute_difference_as_percent_of_the_mean_size": 7.7, "mean_absolute_difference_in_changes_between_members_as_percent_of_their_mean_size": 7.7}}}]}